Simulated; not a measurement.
{"formula": "BaAsH", "space_group": "P2_1/m", "property": "relaxed structure and formation energy", "method": {"name": "r²SCAN+rVV10", "program": "dft"}, "notes": ["A learned potential took the relaxation's first steps, and DFT finished it. No distortion of lower symmetry was looked for, except any that an order of spins or orbitals brings, so the crystal may be unstable against one.", "The hull is built from a list of measured and predicted phases of these elements, in the same method. Most of those were relaxed by a learned potential and then loosely by DFT, which in a few left the potential's cell as it was.", "The formation energy leaves out zero-point energy, which matters with so much hydrogen.", "The formation energy is relative to bcc Ba, grey As and H₂ molecules."], "caution": "Some of these results are doubtful; see the notes after them.", "values": {"formation_energy_eV_per_atom": -0.913, "energy_above_hull_meV_per_atom": 0, "cohesive_energy_eV_per_atom": 3.45, "band_gap_eV": 0.76, "gap_is_direct": false, "least_direct_gap_eV": 0.87, "density_g_per_cm3": 4.55, "volume_Å3_per_atom": 25.92, "magnetic_order": "none", "dimensions_of_bonding": 3, "is_polar": false, "nearest_neighbours_Å": {"As–H": 1.54, "Ba–H": 2.88}, "neighbours": {"Ba": "3 H (2 at 2.88 and 1 at 2.89 Å) and 6 As at 3.38 to 3.42 Å", "As": "1 H at 1.54 Å and 6 Ba at 3.38 to 3.42 Å", "H": "1 As at 1.54 Å and 3 Ba (2 at 2.88 and 1 at 2.89 Å)"}, "lowest_mixture_of_other_formulas": [{"formula": "Ba3As4", "space_group": "Fdd2", "share_of_atoms": 0.583, "formation_energy_eV_per_atom": -1.213, "structure_is_by_analogy": true}, {"formula": "BaH2", "space_group": "Pnma", "share_of_atoms": 0.25, "formation_energy_eV_per_atom": -0.661, "structure_is_from": "the Materials Project"}, {"formula": "H2", "space_group": "I4/mmm", "share_of_atoms": 0.167, "formation_energy_eV_per_atom": -0.004, "structure_is_from": "the Materials Project"}], "energy_above_that_mixture_meV_per_atom": -40}, "structure": {"cell": {"a": 4.606, "b": 5.006, "c": 6.798, "beta": 97.1}, "sites": [["Ba", "2e", 0.2441, 0.25, 0.2532], ["As", "2e", 0.2596, 0.25, 0.7573], ["H", "2e", 0.9719, 0.25, 0.6142]], "relaxed_in": "r²SCAN+rVV10", "before_relaxation": {"source": "a calculated one from the Alexandria database", "space_group": "P2_1/m", "cell": {"a": 4.641, "b": 5.061, "c": 6.863, "beta": 97.09}, "sites": [["Ba", "2e", 0.2426, 0.25, 0.2538], ["As", "2e", 0.262, 0.25, 0.7584], ["H", "2e", 0.9701, 0.25, 0.6159]]}}, "notes_on_the_results": {"notes": ["Through its 3 H, Ba shares edges with 2 Ba, and corners with 2 Ba (Ba–H–Ba 121°). That count leaves out As.", "Another structure of this formula, one from OQMD in space group R3m, lies 1 meV per atom below the crystal, which counts as a tie, and has nearly the same volume.", "No moments survive from a start with parallel spins.", "The band gap is indirect, from Γ to a point near k = (0.5, 0.44, 0). The least direct gap lies at Γ. Here k is in the reciprocal axes of the conventional cell.", "At its size, the gap in r²SCAN+rVV10 is typically 20 to 40% too narrow, by our tests, and can be under half the real one."], "on_the_method": {"known_error": "On compounds with a large volume per atom in our tests, it missed measured formation enthalpies by 0.06 eV per atom and volumes by 1.7% on average. Its competing phases and elements may have used any of our builds. Put on one zero, their energies agreed within 0.13 meV per atom in nine of ten, but about one magnetic run in fifty ended in another state."}}, "run_times": {"relaxation_and_ground_state": ["The learned potential PET-MAD, first guess at the structure, which DFT may not use (6 atoms): 11 s on 4 vCPUs (Intel Xeon).", "r²SCAN+rVV10 single point, 2 runs (6 atoms): 8 s (240 k-points) and 11 s (60 k-points, spin-polarised) on 4 vCPUs (Intel Xeon).", "r²SCAN+rVV10 relaxation (6 atoms, 120 k-points, 4 steps): 7 s on 16 vCPUs (Intel Xeon).", "r²SCAN+rVV10 single point with band energies (6 atoms, 144 k-points, bands at 252 k-points): 6 s on 16 vCPUs (Intel Xeon).", "r²SCAN+rVV10 single point with band energies, 2 runs (6 atoms, 144 k-points): 9 s (bands at 17 k-points) and 17 s (bands at 31 k-points) on 4 vCPUs (Intel Xeon).", "Together these used 7.2 vCPU-minutes."]}}